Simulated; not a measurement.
{"material": "amorphous SiO₂ on 3C-SiC", "family": "amorphous insulators on silicon, germanium and other cubic channels", "design": {"channel": "3C-SiC", "host": "Si", "guest": null, "share": 0.5, "nitrogen": 0}, "what": "one periodic stack of amorphous SiO₂ and 3C-SiC(001), with two interfaces", "formula": "C60O82Si101", "method": "A stack is periodic, with two abrupt interfaces on 3C-SiC(001), and has no native oxide, interlayer, hydrogen or fixed charge. Both of the channel's faces end in Si. The insulator has just enough extra anions to take the electrons of the faces' cut bonds. The insulator was melted and quenched between the faces by the learned potential PET-MAD, with every mass set to 25 u, under restraints that keep the channel whole, its back bonds free of anions, the anions apart and the film unpolarised. Then r²SCAN relaxed it for up to about eight steps at one k-point, with the channel's inner planes held, and lined up the two sides by the potentials at their atoms. The insulator's edges are medians over 6 cells of the glass alone, which PET-MAD quenched and r²SCAN relaxed. They are from PBE0 with 1/ε∞ of exact exchange, in one snapshot of PET-MAD's zero-point and 300 K vibrations. The channel's edges are HSE06's at r²SCAN's lattice, with the valence edge raised as spin–orbit coupling raises r²SCAN's. The code is our DFT code, but for the channel's lattice and spin–orbit shift and the glass's ε∞, which are VASP's.", "check_against_measurements": {"summary": "This method failed its check, against internal photoemission from one group on 12 channels and photoemission from seven groups on silicon. Between channels, a change in the insulator's conduction edge over the channel's valence edge was 0.68 eV off (root mean square), where 0.5 was allowed and predicting no change gives 0.70. A change of insulator was 0.69 eV off for electrons, against 0.64, and 0.87 for holes, against 0.92. Without silica, both were about twice as far off as predicting no change. Against internal photoemission, the conduction edges of insulators other than silica lay 0.5 eV too low on silicon, on average, and 0.5 eV too high on germanium. Barriers for holes were 0.7 eV too high on average, and Al₂O₃'s and HfO₂'s on silicon 0.9 to 2.3 eV too high. Nine of the alloy channels weren't compared, SiGe among them. The channel's gap, which the barrier for electrons subtracts, is unchecked, as are the density, the permittivity and the bonds.", "properties": {}}, "caveats": ["The potential feels no long-range field, and it sets where the ions near the interface end up, and so the interface's dipole. Melting eight pairs again in r²SCAN moved their mean barriers by up to 0.7 eV, and the standard errors leave that out.", "A stack has a gap if r²SCAN gives it over 0.3 eV at its one k-point. The others are averaged in, and the mean is unsound if they are the majority.", "By our own rule, a cell is partly crystallised if its cations' strongest Bragg peak is over half a perfect crystal's. Glassy ones have 0.15 to 0.4 of it, and some lie between.", "The hybrid's gaps of these glasses can miss those of real films by about 2 eV either way. Silica's is 9.9 eV against a measured 8.9 (Afanas'ev and Stesmans, 2000)."], "against_photoemission": "In this design's mean, the insulator's conduction edge over the channel's valence edge is 0.31 eV below one group's measured value, and the barrier for holes is 1.24 eV above what follows from that group's gap of the insulator.", "this_stack": {"electron_barrier_ev": 4.047, "hole_barrier_ev": 3.562, "r2scan_gap_at_one_k_point_ev": 2.688}, "mean_of_all_stacks": {"electron_barrier_ev": 3.473, "hole_barrier_ev": 4.136, "percent_with_a_gap": 100.0}, "partly_crystallised": false, "strongest_bragg_peak_of_the_cations": 0.237, "mean_atom_of_the_channel_faces": {"bonds_to_insulator_anions": 2.0, "bonds_to_insulator_cations": 0.0, "bonds_along_the_face": 0.0, "share_with_under_four_bonds": 0.0}, "largest_force_left_ev_angstrom": 0.067, "quench_ps": 13.8, "structure_from_learned_potential": {"lattice_angstrom": [[8.708, 4.354, 0.0], [-4.354, 8.708, 0.0], [0.0, 0.0, 30.958]], "sites_fractional": [["Si", 0.9835, 0.9975, 0.4176], ["Si", 0.2675, 0.0791, 0.4227], ["Si", 0.1977, 0.3984, 0.4206], ["Si", 0.4837, 0.4978, 0.4201], ["Si", 0.4093, 0.805, 0.4186], ["Si", 0.6944, 0.9039, 0.4191], ["Si", 0.6179, 0.2194, 0.4301], ["Si", 0.9086, 0.3065, 0.4208], ["Si", 0.7602, 0.6135, 0.4279], ["Si", 0.1284, 0.702, 0.4212], ["C", 0.2491, 0.2429, 0.3889], ["C", 0.345, 0.95, 0.3852], ["C", 0.4485, 0.65, 0.3852], ["C", 0.5484, 0.3482, 0.3889], ["C", 0.6426, 0.0608, 0.3899], ["C", 0.7426, 0.7519, 0.3859], ["C", 0.8479, 0.463, 0.3911], ["C", 0.9466, 0.1538, 0.385], ["C", 0.047, 0.8434, 0.3871], ["C", 0.1534, 0.5496, 0.3857], ["Si", 0.0991, 0.1994, 0.3512], ["Si", 0.1972, 0.8979, 0.3506], ["Si", 0.3003, 0.5997, 0.3503], ["Si", 0.4003, 0.2952, 0.353], ["Si", 0.497, 0.005, 0.3524], ["Si", 0.5978, 0.6993, 0.3504], ["Si", 0.6994, 0.4025, 0.3532], ["Si", 0.7952, 0.103, 0.3518], ["Si", 0.8972, 0.7956, 0.3517], ["Si", 0.9978, 0.5045, 0.3528], ["C", 0.15, 0.05, 0.3165], ["C", 0.45, 0.15, 0.3165], ["C", 0.35, 0.45, 0.3165], ["C", 0.65, 0.55, 0.3165], ["C", 0.55, 0.85, 0.3165], ["C", 0.85, 0.95, 0.3165], ["C", 0.75, 0.25, 0.3165], ["C", 0.05, 0.35, 0.3165], ["C", 0.95, 0.65, 0.3165], ["C", 0.25, 0.75, 0.3165], ["Si", 0.0, 0.0, 0.2813], ["Si", 0.3, 0.1, 0.2813], ["Si", 0.2, 0.4, 0.2813], ["Si", 0.5, 0.5, 0.2813], ["Si", 0.4, 0.8, 0.2813], ["Si", 0.7, 0.9, 0.2813], ["Si", 0.6, 0.2, 0.2813], ["Si", 0.9, 0.3, 0.2813], ["Si", 0.8, 0.6, 0.2813], ["Si", 0.1, 0.7, 0.2813], ["C", 0.25, 0.25, 0.2461], ["C", 0.35, 0.95, 0.2461], ["C", 0.45, 0.65, 0.2461], ["C", 0.55, 0.35, 0.2461], ["C", 0.65, 0.05, 0.2461], ["C", 0.75, 0.75, 0.2461], ["C", 0.85, 0.45, 0.2461], ["C", 0.95, 0.15, 0.2461], ["C", 0.05, 0.85, 0.2461], ["C", 0.15, 0.55, 0.2461], ["Si", 0.1, 0.2, 0.211], ["Si", 0.2, 0.9, 0.211], ["Si", 0.3, 0.6, 0.211], ["Si", 0.4, 0.3, 0.211], ["Si", 0.5, 1.0, 0.211], ["Si", 0.6, 0.7, 0.211], ["Si", 0.7, 0.4, 0.211], ["Si", 0.8, 0.1, 0.211], ["Si", 0.9, 0.8, 0.211], ["Si", 1.0, 0.5, 0.211], ["C", 0.15, 0.05, 0.1758], ["C", 0.45, 0.15, 0.1758], ["C", 0.35, 0.45, 0.1758], ["C", 0.65, 0.55, 0.1758], ["C", 0.55, 0.85, 0.1758], ["C", 0.85, 0.95, 0.1758], ["C", 0.75, 0.25, 0.1758], ["C", 0.05, 0.35, 0.1758], ["C", 0.95, 0.65, 0.1758], ["C", 0.25, 0.75, 0.1758], ["Si", 0.0, 0.0, 0.1406], ["Si", 0.3, 0.1, 0.1406], ["Si", 0.2, 0.4, 0.1406], ["Si", 0.5, 0.5, 0.1406], ["Si", 0.4, 0.8, 0.1406], ["Si", 0.7, 0.9, 0.1406], ["Si", 0.6, 0.2, 0.1406], ["Si", 0.9, 0.3, 0.1406], ["Si", 0.8, 0.6, 0.1406], ["Si", 0.1, 0.7, 0.1406], ["C", 0.25, 0.25, 0.1055], ["C", 0.35, 0.95, 0.1055], ["C", 0.45, 0.65, 0.1055], ["C", 0.55, 0.35, 0.1055], ["C", 0.65, 0.05, 0.1055], ["C", 0.75, 0.75, 0.1055], ["C", 0.85, 0.45, 0.1055], ["C", 0.95, 0.15, 0.1055], ["C", 0.05, 0.85, 0.1055], ["C", 0.15, 0.55, 0.1055], ["Si", 0.1004, 0.1968, 0.0718], ["Si", 0.1964, 0.8966, 0.0694], ["Si", 0.299, 0.5977, 0.071], ["Si", 0.4037, 0.2969, 0.0705], ["Si", 0.504, 0.0002, 0.0689], ["Si", 0.6, 0.7014, 0.071], ["Si", 0.6981, 0.4028, 0.072], ["Si", 0.7966, 0.0994, 0.0684], ["Si", 0.9009, 0.8011, 0.068], ["Si", 0.0014, 0.4987, 0.0725], ["C", 0.1482, 0.0489, 0.0352], ["C", 0.4592, 0.1497, 0.0316], ["C", 0.3521, 0.447, 0.0372], ["C", 0.6482, 0.5514, 0.0369], ["C", 0.5491, 0.8468, 0.034], ["C", 0.8449, 0.951, 0.0272], ["C", 0.7471, 0.2575, 0.0368], ["C", 0.053, 0.3488, 0.039], ["C", 0.9523, 0.6434, 0.0362], ["C", 0.2428, 0.7427, 0.0335], ["Si", 0.9992, 0.0298, 0.9965], ["Si", 0.3019, 0.0925, 0.0012], ["Si", 0.2066, 0.3797, 0.0046], ["Si", 0.495, 0.5111, 0.0028], ["Si", 0.3946, 0.7974, 0.0016], ["Si", 0.6873, 0.8698, 0.9917], ["Si", 0.6049, 0.233, 0.9969], ["Si", 0.8999, 0.3127, 0.0061], ["Si", 0.8013, 0.5917, 0.0035], ["Si", 0.1036, 0.658, 0.999], ["Si", 0.0688, 0.2572, 0.6546], ["O", 0.7966, 0.7096, 0.4701], ["O", 0.7096, 0.8325, 0.7094], ["O", 0.1177, 0.0421, 0.4451], ["O", 0.8554, 0.4555, 0.8219], ["Si", 0.7962, 0.1754, 0.6189], ["Si", 0.4627, 0.9233, 0.8131], ["O", 0.7538, 0.724, 0.9747], ["O", 0.7628, 0.5894, 0.6744], ["O", 0.2065, 0.9216, 0.6674], ["O", 0.6593, 0.0715, 0.8798], ["O", 0.2102, 0.2706, 0.7594], ["Si", 0.8892, 0.4246, 0.8717], ["O", 0.4167, 0.1075, 0.9126], ["O", 0.2218, 0.7119, 0.5307], ["O", 0.2764, 0.1741, 0.8398], ["Si", 0.1703, 0.1305, 0.5627], ["O", 0.9063, 0.2747, 0.6431], ["O", 0.9662, 0.7964, 0.5264], ["O", 0.7764, 0.9604, 0.5248], ["O", 0.5126, 0.0759, 0.8003], ["O", 0.4659, 0.7936, 0.5705], ["O", 0.5424, 0.3754, 0.9752], ["O", 0.5555, 0.5604, 0.6012], ["O", 0.2846, 0.5091, 0.7387], ["Si", 0.2267, 0.5284, 0.6907], ["O", 0.9486, 0.8186, 0.8877], ["O", 0.5329, 0.23, 0.4768], ["O", 0.9399, 0.2849, 0.7587], ["O", 0.0497, 0.6379, 0.4628], ["O", 0.8855, 0.5662, 0.8987], ["Si", 0.5367, 0.9888, 0.9033], ["Si", 0.4162, 0.1462, 0.5056], ["Si", 0.1071, 0.7857, 0.6593], ["O", 0.7072, 0.7048, 0.5465], ["Si", 0.5596, 0.7916, 0.7299], ["O", 0.7789, 0.3229, 0.8932], ["Si", 0.1857, 0.452, 0.8689], ["O", 0.2496, 0.2384, 0.9781], ["O", 0.1344, 0.4031, 0.6704], ["Si", 0.0082, 0.6746, 0.9056], ["O", 0.0211, 0.1062, 0.5394], ["Si", 0.3661, 0.9803, 0.6722], ["O", 0.6021, 0.9159, 0.947], ["O", 0.4379, 0.9808, 0.6253], ["Si", 0.0717, 0.1908, 0.749], ["O", 0.7764, 0.2101, 0.5666], ["O", 0.552, 0.8518, 0.4448], ["Si", 0.8043, 0.7956, 0.5159], ["Si", 0.1922, 0.0388, 0.8228], ["Si", 0.4179, 0.4797, 0.6156], ["O", 0.1406, 0.6691, 0.6949], ["Si", 0.3017, 0.3962, 0.7756], ["O", 0.2439, 0.9805, 0.5686], ["Si", 0.3724, 0.2318, 0.8792], ["O", 0.4453, 0.6528, 0.9766], ["O", 0.4846, 0.8874, 0.8649], ["O", 0.0738, 0.156, 0.6974], ["O", 0.9405, 0.8058, 0.6623], ["O", 0.6854, 0.1655, 0.9559], ["Si", 0.7813, 0.7561, 0.6676], ["O", 0.5446, 0.6276, 0.7222], ["Si", 0.5459, 0.2361, 0.807], ["O", 0.9026, 0.0916, 0.8998], ["Si", 0.187, 0.6163, 0.5734], ["O", 0.3578, 0.5484, 0.6591], ["Si", 0.6553, 0.5126, 0.7072], ["O", 0.3585, 0.0578, 0.4654], ["O", 0.0485, 0.5512, 0.5494], ["O", 0.0542, 0.3499, 0.4457], ["O", 0.1617, 0.5136, 0.9771], ["O", 0.2977, 0.923, 0.8052], ["O", 0.7475, 0.4707, 0.7478], ["O", 0.2949, 0.3659, 0.8989], ["O", 0.6191, 0.543, 0.4477], ["O", 0.1472, 0.6079, 0.8844], ["O", 0.3402, 0.4505, 0.4458], ["O", 0.6572, 0.1644, 0.6468], ["O", 0.1289, 0.9888, 0.8679], ["O", 0.2808, 0.2139, 0.5305], ["O", 0.8515, 0.4498, 0.9788], ["O", 0.8683, 0.0261, 0.6066], ["O", 0.8401, 0.9558, 0.4425], ["Si", 0.7593, 0.1672, 0.9079], ["O", 0.7058, 0.2497, 0.7961], ["Si", 0.0683, 0.6744, 0.5132], ["O", 0.446, 0.3171, 0.6213], ["O", 0.0444, 0.3634, 0.8724], ["Si", 0.8641, 0.0686, 0.5545], ["O", 0.2489, 0.4618, 0.8208], ["O", 0.3423, 0.9422, 0.9777], ["O", 0.5765, 0.3748, 0.6909], ["O", 0.409, 0.141, 0.6864], ["O", 0.6855, 0.7896, 0.6257], ["Si", 0.5204, 0.2449, 0.6626], ["Si", 0.0082, 0.9672, 0.9017], ["O", 0.4393, 0.8775, 0.7059], ["O", 0.0603, 0.9675, 0.9519], ["O", 0.0791, 0.0663, 0.7848], ["Si", 0.4066, 0.9481, 0.5754], ["O", 0.4873, 0.0485, 0.5416], ["O", 0.1471, 0.2008, 0.6108], ["O", 0.5108, 0.2857, 0.856], ["O", 0.458, 0.3406, 0.7771], ["O", 0.2702, 0.7591, 0.4443], ["O", 0.0412, 0.717, 0.955], ["Si", 0.6035, 0.7133, 0.587], ["O", 0.1501, 0.7142, 0.6136], ["Si", 0.8133, 0.3646, 0.7805], ["O", 0.9498, 0.1814, 0.9785], ["O", 0.2985, 0.4984, 0.5802], ["O", 0.5424, 0.8184, 0.7816], ["O", 0.7732, 0.2577, 0.4483]]}, "structure_after_r2scan": {"lattice_angstrom": [[8.708, 4.354, 0.0], [-4.354, 8.708, 0.0], [0.0, 0.0, 30.958]], "sites_fractional": [["Si", 0.985, 0.9977, 0.4174], ["Si", 0.2696, 0.0799, 0.4227], ["Si", 0.1997, 0.3986, 0.4202], ["Si", 0.4864, 0.4984, 0.4199], ["Si", 0.41, 0.8053, 0.4183], ["Si", 0.6953, 0.9043, 0.4187], ["Si", 0.6213, 0.2193, 0.4288], ["Si", 0.9108, 0.3067, 0.4203], ["Si", 0.7639, 0.6135, 0.4275], ["Si", 0.1293, 0.7008, 0.421], ["C", 0.2505, 0.243, 0.3887], ["C", 0.3464, 0.9508, 0.3852], ["C", 0.4495, 0.6502, 0.3851], ["C", 0.5497, 0.3486, 0.3886], ["C", 0.644, 0.0612, 0.3896], ["C", 0.7438, 0.7518, 0.3859], ["C", 0.8496, 0.4638, 0.3909], ["C", 0.9477, 0.1536, 0.3847], ["C", 0.0474, 0.8426, 0.3873], ["C", 0.1544, 0.5495, 0.3855], ["Si", 0.1, 0.1993, 0.3512], ["Si", 0.198, 0.8979, 0.3509], ["Si", 0.3011, 0.6, 0.3503], ["Si", 0.4011, 0.2957, 0.3529], ["Si", 0.4978, 0.0051, 0.3523], ["Si", 0.5986, 0.6994, 0.3505], ["Si", 0.7004, 0.403, 0.3532], ["Si", 0.7963, 0.1031, 0.3517], ["Si", 0.8977, 0.7957, 0.3518], ["Si", 0.9989, 0.5046, 0.3527], ["C", 0.15, 0.05, 0.3165], ["C", 0.45, 0.15, 0.3165], ["C", 0.35, 0.45, 0.3165], ["C", 0.65, 0.55, 0.3165], ["C", 0.55, 0.85, 0.3165], ["C", 0.85, 0.95, 0.3165], ["C", 0.75, 0.25, 0.3165], ["C", 0.05, 0.35, 0.3165], ["C", 0.95, 0.65, 0.3165], ["C", 0.25, 0.75, 0.3165], ["Si", 0.0, 0.0, 0.2813], ["Si", 0.3, 0.1, 0.2813], ["Si", 0.2, 0.4, 0.2813], ["Si", 0.5, 0.5, 0.2813], ["Si", 0.4, 0.8, 0.2813], ["Si", 0.7, 0.9, 0.2813], ["Si", 0.6, 0.2, 0.2813], ["Si", 0.9, 0.3, 0.2813], ["Si", 0.8, 0.6, 0.2813], ["Si", 0.1, 0.7, 0.2813], ["C", 0.25, 0.25, 0.2461], ["C", 0.35, 0.95, 0.2461], ["C", 0.45, 0.65, 0.2461], ["C", 0.55, 0.35, 0.2461], ["C", 0.65, 0.05, 0.2461], ["C", 0.75, 0.75, 0.2461], ["C", 0.85, 0.45, 0.2461], ["C", 0.95, 0.15, 0.2461], ["C", 0.05, 0.85, 0.2461], ["C", 0.15, 0.55, 0.2461], ["Si", 0.1, 0.2, 0.211], ["Si", 0.2, 0.9, 0.211], ["Si", 0.3, 0.6, 0.211], ["Si", 0.4, 0.3, 0.211], ["Si", 0.5, 1.0, 0.211], ["Si", 0.6, 0.7, 0.211], ["Si", 0.7, 0.4, 0.211], ["Si", 0.8, 0.1, 0.211], ["Si", 0.9, 0.8, 0.211], ["Si", 1.0, 0.5, 0.211], ["C", 0.15, 0.05, 0.1758], ["C", 0.45, 0.15, 0.1758], ["C", 0.35, 0.45, 0.1758], ["C", 0.65, 0.55, 0.1758], ["C", 0.55, 0.85, 0.1758], ["C", 0.85, 0.95, 0.1758], ["C", 0.75, 0.25, 0.1758], ["C", 0.05, 0.35, 0.1758], ["C", 0.95, 0.65, 0.1758], ["C", 0.25, 0.75, 0.1758], ["Si", 0.0, 0.0, 0.1406], ["Si", 0.3, 0.1, 0.1406], ["Si", 0.2, 0.4, 0.1406], ["Si", 0.5, 0.5, 0.1406], ["Si", 0.4, 0.8, 0.1406], ["Si", 0.7, 0.9, 0.1406], ["Si", 0.6, 0.2, 0.1406], ["Si", 0.9, 0.3, 0.1406], ["Si", 0.8, 0.6, 0.1406], ["Si", 0.1, 0.7, 0.1406], ["C", 0.25, 0.25, 0.1055], ["C", 0.35, 0.95, 0.1055], ["C", 0.45, 0.65, 0.1055], ["C", 0.55, 0.35, 0.1055], ["C", 0.65, 0.05, 0.1055], ["C", 0.75, 0.75, 0.1055], ["C", 0.85, 0.45, 0.1055], ["C", 0.95, 0.15, 0.1055], ["C", 0.05, 0.85, 0.1055], ["C", 0.15, 0.55, 0.1055], ["Si", 0.1006, 0.197, 0.0717], ["Si", 0.197, 0.8969, 0.0694], ["Si", 0.2992, 0.5974, 0.0708], ["Si", 0.4043, 0.2971, 0.0702], ["Si", 0.5044, 0.9999, 0.0687], ["Si", 0.6005, 0.701, 0.0708], ["Si", 0.6982, 0.4024, 0.0718], ["Si", 0.7973, 0.0996, 0.0683], ["Si", 0.9013, 0.8007, 0.0679], ["Si", 0.0018, 0.4986, 0.0722], ["C", 0.1494, 0.049, 0.0353], ["C", 0.4607, 0.1498, 0.0314], ["C", 0.3525, 0.4471, 0.0371], ["C", 0.6489, 0.5511, 0.0369], ["C", 0.5508, 0.8468, 0.034], ["C", 0.8464, 0.9509, 0.0272], ["C", 0.748, 0.2572, 0.0368], ["C", 0.0536, 0.3485, 0.0388], ["C", 0.9537, 0.6437, 0.0359], ["C", 0.2441, 0.7431, 0.0337], ["Si", 0.0012, 0.0296, 0.9967], ["Si", 0.3033, 0.093, 0.0011], ["Si", 0.2071, 0.3802, 0.0045], ["Si", 0.4959, 0.5106, 0.0027], ["Si", 0.3962, 0.7972, 0.0017], ["Si", 0.6914, 0.87, 0.9925], ["Si", 0.6073, 0.2331, 0.9966], ["Si", 0.9007, 0.3124, 0.006], ["Si", 0.8024, 0.5914, 0.0035], ["Si", 0.1058, 0.6594, 0.9993], ["Si", 0.09, 0.2564, 0.6556], ["O", 0.8054, 0.7076, 0.47], ["O", 0.7357, 0.8332, 0.7096], ["O", 0.1193, 0.0424, 0.4445], ["O", 0.8764, 0.4575, 0.8226], ["Si", 0.8187, 0.1757, 0.6198], ["Si", 0.4826, 0.9265, 0.8127], ["O", 0.7565, 0.7242, 0.975], ["O", 0.787, 0.5907, 0.6742], ["O", 0.2318, 0.921, 0.6671], ["O", 0.6737, 0.073, 0.8798], ["O", 0.2335, 0.2695, 0.7584], ["Si", 0.9065, 0.4263, 0.8726], ["O", 0.4294, 0.108, 0.9121], ["O", 0.2404, 0.708, 0.5297], ["O", 0.2954, 0.1766, 0.8393], ["Si", 0.1891, 0.1268, 0.5643], ["O", 0.9284, 0.2766, 0.6432], ["O", 0.9823, 0.7884, 0.5265], ["O", 0.7967, 0.9565, 0.5264], ["O", 0.5322, 0.0793, 0.7996], ["O", 0.4852, 0.7915, 0.5725], ["O", 0.5433, 0.3752, 0.9753], ["O", 0.5791, 0.56, 0.6031], ["O", 0.3044, 0.5105, 0.7394], ["Si", 0.2484, 0.5279, 0.6912], ["O", 0.9669, 0.8211, 0.8858], ["O", 0.5381, 0.2277, 0.4757], ["O", 0.9632, 0.2868, 0.7599], ["O", 0.0594, 0.6313, 0.4637], ["O", 0.9016, 0.5688, 0.8989], ["Si", 0.5509, 0.9907, 0.9032], ["Si", 0.4263, 0.1434, 0.5051], ["Si", 0.1318, 0.7857, 0.6589], ["O", 0.7259, 0.7016, 0.5473], ["Si", 0.5847, 0.7933, 0.7297], ["O", 0.7952, 0.3247, 0.8934], ["Si", 0.2023, 0.4541, 0.8695], ["O", 0.2507, 0.2388, 0.9781], ["O", 0.1572, 0.4017, 0.671], ["Si", 0.0238, 0.678, 0.9052], ["O", 0.0406, 0.1018, 0.5409], ["Si", 0.3908, 0.9819, 0.6717], ["O", 0.6104, 0.9186, 0.9473], ["O", 0.4601, 0.9884, 0.6244], ["Si", 0.093, 0.1907, 0.7497], ["O", 0.7972, 0.2071, 0.5674], ["O", 0.5527, 0.8524, 0.4441], ["Si", 0.8209, 0.7917, 0.5158], ["Si", 0.2114, 0.0398, 0.8236], ["Si", 0.4408, 0.4792, 0.6164], ["O", 0.1625, 0.6687, 0.6944], ["Si", 0.3206, 0.3965, 0.7761], ["O", 0.2622, 0.9762, 0.5695], ["Si", 0.3895, 0.2342, 0.8792], ["O", 0.4463, 0.6526, 0.9769], ["O", 0.5033, 0.8889, 0.8642], ["O", 0.0923, 0.1547, 0.6981], ["O", 0.965, 0.8058, 0.6613], ["O", 0.6899, 0.1704, 0.9549], ["Si", 0.8059, 0.7571, 0.6675], ["O", 0.5703, 0.6291, 0.7227], ["Si", 0.5659, 0.2392, 0.8075], ["O", 0.9148, 0.093, 0.8982], ["Si", 0.2102, 0.6146, 0.5732], ["O", 0.3801, 0.5468, 0.66], ["Si", 0.6806, 0.514, 0.7074], ["O", 0.3573, 0.0593, 0.4661], ["O", 0.0709, 0.5465, 0.5507], ["O", 0.0562, 0.3493, 0.4451], ["O", 0.1617, 0.514, 0.9772], ["O", 0.3172, 0.9251, 0.8053], ["O", 0.7744, 0.4724, 0.7475], ["O", 0.3134, 0.369, 0.8988], ["O", 0.6221, 0.5444, 0.4473], ["O", 0.1636, 0.6103, 0.8845], ["O", 0.3426, 0.4503, 0.4453], ["O", 0.6808, 0.1642, 0.6479], ["O", 0.1475, 0.994, 0.869], ["O", 0.2981, 0.2127, 0.5329], ["O", 0.8522, 0.4495, 0.9789], ["O", 0.89, 0.0254, 0.6083], ["O", 0.8413, 0.9556, 0.4422], ["Si", 0.7722, 0.1694, 0.9084], ["O", 0.7255, 0.2534, 0.7961], ["Si", 0.0857, 0.6672, 0.5136], ["O", 0.4697, 0.3167, 0.622], ["O", 0.0615, 0.3648, 0.8742], ["Si", 0.8839, 0.0646, 0.5559], ["O", 0.2619, 0.4607, 0.8207], ["O", 0.3453, 0.9426, 0.9781], ["O", 0.601, 0.3764, 0.6913], ["O", 0.4335, 0.1412, 0.6871], ["O", 0.7079, 0.791, 0.626], ["Si", 0.5443, 0.2457, 0.6634], ["Si", 0.0221, 0.9703, 0.9013], ["O", 0.4661, 0.876, 0.7039], ["O", 0.0655, 0.9703, 0.9521], ["O", 0.0992, 0.0667, 0.7853], ["Si", 0.4259, 0.9467, 0.5753], ["O", 0.5024, 0.0417, 0.5392], ["O", 0.1683, 0.1965, 0.6124], ["O", 0.5293, 0.2872, 0.8565], ["O", 0.4781, 0.3449, 0.778], ["O", 0.2707, 0.7604, 0.4436], ["O", 0.0513, 0.7216, 0.9547], ["Si", 0.6246, 0.7126, 0.5881], ["O", 0.1763, 0.7143, 0.6133], ["Si", 0.8359, 0.3663, 0.7812], ["O", 0.9499, 0.1805, 0.9784], ["O", 0.3236, 0.4987, 0.5803], ["O", 0.5639, 0.8233, 0.7809], ["O", 0.7757, 0.2583, 0.4475]]}, "definitions": "The barrier for holes is the channel's valence edge less the insulator's, and that for electrons is the insulator's conduction edge less the channel's. By our own rule, the glass's valence edge passes over one filled level for every 20 anions, which in oxides usually puts it 0.2 to 0.7 eV under the highest, and with nitrogen can put it further. Its conduction edge passes over up to as many empty levels that are spread over fewer than ten atoms.", "run_times": ["r²SCAN and HSE06 on the channel's crystal in our DFT code (8 atoms): 9 s on 16 vCPUs (AMD EPYC).", "melt, quench and vibrations of the glass with PET-MAD, 6 runs (117 atoms): 2,438 to 2,602 s each on 4 vCPUs (AMD EPYC).", "r²SCAN relaxation of the glass in our DFT code, 6 runs (117 atoms): 114 to 294 s each on 16 vCPUs (AMD EPYC, Intel Xeon).", "levels of the glass in our DFT code, once with HSE06 and twice with dielectric-dependent PBE0, 6 runs (117 atoms): 205 to 374 s each on 16 vCPUs (AMD EPYC, Intel Xeon).", "melt and quench of the insulator on the channel with PET-MAD, 10 runs (243 atoms): 647 to 1,453 s each on 16 vCPUs (AMD EPYC, Intel Xeon).", "r²SCAN relaxation of the stack in our DFT code, 10 runs (243 atoms): 64 to 118 s each on 16 vCPUs (AMD EPYC, Intel Xeon)."]}